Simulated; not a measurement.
{"formula": "KLuBeS3", "space_group": "Cmcm", "property": "Bader charges", "method": {"name": "r²SCAN, with Bader's analysis of the density", "program": "our DFT code", "known_error": "In our tests on over 100 crystals, our DFT code's and VASP's mean charges of an element differed by 0.01 e in the median, and by about 0.3 e at most, in perchlorates, where our DFT code's match a calculation with all the electrons."}, "notes": ["A Bader charge is not an oxidation state: in a salt it's usually smaller, and in an alloy it also counts how the atoms share the space.", "Our own script averages the atoms' charges, and gives any maximum of the density on a bond between two like atoms of a non-metal or metalloid to those atoms.", "The remaining notes are on the crystal's structure and ground state.", "The gap in r²SCAN is typically 20 to 30% too narrow, by our tests."], "values": {"mean_charges_e": {"K": 0.84, "Lu": 1.99, "Be": 1.67, "S": -1.5}, "mean_basin_volumes_Å3": {"K": 21.3, "Lu": 13.3, "Be": 2.2, "S": 33.0}}, "structure": {"cell": {"a": 3.797, "b": 14.034, "c": 10.196}, "sites": [["K", "4c", 0, 0.2586, 0.25], ["Lu", "4a", 0, 0, 0], ["Be", "4c", 0, 0.5397, 0.25], ["S", "4c", 0, 0.9461, 0.25], ["S", "8f", 0, 0.3808, 0.5777]], "relaxed_in": "r²SCAN", "starting_structure": "a calculated one from the Open Quantum Materials Database"}, "ground_state": {"method": "r²SCAN", "program": "our DFT code", "energy_above_hull_meV_per_atom": 43, "magnetic_order": "none"}, "run_times": {"this_property": ["Our DFT code, r²SCAN single point with Bader charges (12 atoms, 144 k-points): 38 s on 4 vCPUs (Intel Xeon)."]}}